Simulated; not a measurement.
{"formula": "Bi3FeO7", "space_group": "P2_1", "property": "piezoelectric response", "method": {"name": "r²SCAN+U (U = 2.5 eV on Fe), from the Berry phases and stresses of strained cells, the Born charges and the vibrations at Γ, at 0 K, with those charges from Berry phases, and with the electronic permittivity in PBEsol+U (U = 3.5 eV on Fe), in its magnetic order", "program": "dft", "known_error": "In our tests of r²SCAN on three crystals like wurtzite, d₃₃ was 2 to 20% from the measured one, and a soft crystal's coefficients, or those whose electrons' and atoms' parts largely cancel, can be much further off; none of those tests was on a magnet."}, "notes": ["The coefficients are the independent ones of one domain, in Voigt's notation, with x along a and y in the plane of a and b. e is for a held strain, and d for a free crystal. Both change sign in the inverted crystal.", "The values leave out spin–orbit coupling.", "The remaining notes are on the crystal's structure and ground state.", "In our tests on oxides, the gap in r²SCAN with a U missed measured ones by 0.5 eV on average, and was about as often too wide as too narrow.", "r²SCAN+U can choose the wrong magnetic order, or give one to a crystal that really has none."], "caution": "Some of these results are doubtful; see the notes after them.", "structure": {"cell": {"a": 6.353, "b": 7.566, "c": 6.683, "beta": 107.32}, "sites": [["Bi", "2a", 0.0103, 0, 0.4937], ["Bi", "2a", 0.4432, 0.7396, 0.4327], ["Bi", "2a", 0.4515, 0.4828, 0.9815], ["Fe", "2a", 0.0138, 0.251, 0.0164], ["O", "2a", 0.0528, 0.2887, 0.308], ["O", "2a", 0.0827, 0.6959, 0.3109], ["O", "2a", 0.109, 0.5005, 0.9503], ["O", "2a", 0.3123, 0.8199, 0.0909], ["O", "2a", 0.3424, 0.2084, 0.0365], ["O", "2a", 0.3481, 0.4963, 0.6493], ["O", "2a", 0.4249, 0.01, 0.6942]], "relaxed_in": "r²SCAN+U (U = 2.5 eV on Fe)", "starting_structure": "a calculated one from the Alexandria database"}, "values": {"largest_longitudinal_e_C_per_m2": 1.29, "largest_longitudinal_d_pC_per_N": 8.0, "largest_shear_d_pC_per_N": 7.9, "size_of_hydrostatic_d_pC_per_N": 7.2, "largest_longitudinal_g_mV_m_per_N": 22.7, "largest_thickness_coupling_k2_percent": 2.7, "largest_shear_thickness_coupling_k2_percent": 1.3, "largest_clamped_film_e31f_C_per_m2": 0.39, "largest_harvesting_figure_GPa": 0.55, "e_C_per_m2": {"e14": 0.01, "e16": -0.41, "e21": -0.38, "e22": -1.29, "e23": -0.59, "e25": 0.06, "e34": -0.1, "e36": 0.05}, "d_pC_per_N": {"d14": -0.3, "d16": -7.7, "d21": 2.6, "d22": -8.0, "d23": -1.8, "d25": 0.3, "d34": -1.4, "d36": 0.9}, "elastic_constants_GPa": {"C11": 165, "C12": 85.5, "C13": 73.9, "C22": 175, "C23": 66.2, "C33": 140, "C44": 65.7, "C55": 56.8, "C66": 53.2, "C15": 9.0, "C25": -3.9, "C35": 5.3, "C46": -4.0}}, "ground_state": {"method": "r²SCAN+U", "program": "dft", "energy_above_hull_meV_per_atom": 63, "magnetic_order": "antiferromagnetic"}, "notes_on_the_results": {"notes": ["Those differ slightly, which adds to the error of any difference between the runs, and can by itself fail a check.", "Perturbation theory here doesn't take r²SCAN with spin, so the electronic permittivity, on which k² and g rest in part, is PBEsol+U's. HSE06 gave no electronic permittivity. The response to a field didn't converge with the k-points of our usual mesh, and no finer one was run. So PBEsol stood in for HSE06, with a U of 3.5 eV on Fe. In our tests PBEsol+U's value was 8 to 34% above HSE06's in seven magnets, and 81% in one with a narrow gap, so it doesn't compare well with another crystal's in HSE06.", "The longitudinal e is largest in size along b, at −1.29 C/m². Of that, +0.10 comes from the electrons with the atoms held, and −1.39 from the atoms' shifts.", "A plate's most nearly longitudinal thickness vibration has a coupling k² of up to 2.7%, with the plate's normal along b. Along it, the static permittivity with the cell held is 38.4, and the stiffness against stretching is 175 GPa. A shear thickness vibration's k² is up to 1.3%, with the normal along a. Its motion is along (x, y, z) = (0.00, 1.00, 0.00), with an e of 0.41 C/m² in size and a stiffness at zero field of 53.2 GPa. The static permittivity along that normal is 26.1.", "In a film that its substrate holds in the plane, the transverse coefficient e₃₁,f, which is the charge on its faces for a stretch in the plane, is up to 0.39 C/m² in size, with the film's normal along (x, y, z) = (0.00, 0.63, 0.78). With that normal, e₃₁,f is −0.39 C/m² for a stretch along (x, y, z) = (−0.01, 0.78, −0.63), against +0.03 for one across that. Of the −0.39, +0.10 comes from the electrons with the atoms held, and −0.49 from the atoms' shifts. The harvesting figure e₃₁,f²/ε is up to 0.55 GPa, with the normal along (x, y, z) = (0.13, 0.60, 0.79), where the film's relative permittivity is 31.4.", "In size, the largest longitudinal d is 8.0 pC/N, along b. The largest voltage coefficient g of a plate with electrodes on its faces, which is d over the free crystal's permittivity, both along its normal, is 22.7 mV m/N, along b. The largest shear coefficient of any cut is 7.9 pC/N in size, with the field along (x, y, z) = (0.88, 0.47, 0.00), and the shear in a plane that contains the field. The hydrostatic coefficient, which is the polarisation that an equal pressure on all sides gives, is 7.2 pC/N in size. For a field along the polar axis, in whichever sense gives the larger result, the least of the three principal strain coefficients is −2.6 pC/N.", "A comparison in PBEsol, with a U of 3.5 eV on Fe, on the crystal relaxed again, gave no result. In PBEsol+U the least direct gap is only 0.22 eV, under our limit of 0.3 eV, below which the response to a field may not be converged. That relaxation, and any run in PBEsol with phonons or Berry phases, count in this record's times, but not in its values.", "The remaining notes are on the crystal's structure and ground state.", "The crystal's relaxation began in space group C222_1 with 22 atoms in the primitive cell, and didn't keep that symmetry.", "The pattern of the opposed spins is in doubt, since the order that was lowest in rougher runs seems to lack a change of structure by which the ground state gained."]}, "run_times": {"this_property": ["r²SCAN+U finite-difference Γ-point phonons with their ground state (22 atoms, 72 k-points, spin-polarised): 78 min on 16 vCPUs (AMD EPYC).", "r²SCAN+U single point with Berry-phase polarisation, 67 runs (22 atoms, 180 k-points, spin-polarised): 3.7 to 8.7 min each on 16 vCPUs, summing to 5.6 h.", "HSE06 single point (22 atoms, 36 k-points, spin-polarised): 1.8 min on 16 vCPUs (AMD EPYC).", "HSE06 DFPT permittivity and Born charges with their ground state (22 atoms, 36 k-points, spin-polarised): 53 min on 32 vCPUs (AMD EPYC).", "PBEsol+U single point, 6 runs (spin-polarised): from 27 s (44 atoms, 16 k-points) to 2.1 min (44 atoms, 75 k-points) on 16 vCPUs (AMD EPYC), summing to 7.5 min.", "PBEsol+U single point with band energies, 6 runs (22 atoms, 128 k-points, spin-polarised): from 38 s (bands at 15 k-points) to 2.0 min (bands at 245 k-points) on 16 vCPUs, summing to 7.1 min.", "PBEsol+U DFPT permittivity and Born charges with their ground state (22 atoms, 128 k-points, 512-point k-mesh for the field's response in a reduced basis, spin-polarised): 7.2 min on 32 vCPUs (AMD EPYC).", "r²SCAN+U single point with Berry-phase polarisation, 9 runs (22 atoms, 294 k-points, spin-polarised): 96 s to 2.9 min each on 16 vCPUs (AMD EPYC), summing to 18 min.", "PBEsol+U relaxation (44 atoms, 36 k-points, spin-polarised, 10 steps): 3.5 min on 16 vCPUs (AMD EPYC).", "Together these used 153 vCPU-hours."]}}